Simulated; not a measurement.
{"material": "amorphous Sb₁₆Te₆₉Se₁₅", "family": "infrared chalcogenide glasses", "design": {"base": "Te", "second": "Se", "second_percent": 15, "third": "Sb", "third_percent": 16, "fourth": null, "fourth_percent": 0}, "nominal_atomic_percent": {"Sb": 16.0, "Se": 15.0, "Te": 69.0}, "method": "One cell of this glass. A learned potential (a NEP) made a melt of about 100 atoms at 1400 K. The DFT code then cooled it on r²SCAN+rVV10's own forces, from 1200 to 300 K at 14 K/ps under 0.3 GPa, at Γ, with large-core PAW datasets, a cutoff of 300 eV, a smearing of 0.15 eV, steps of 10 fs and a loose convergence of the electrons. It then relaxed the atoms and the volume at 0 K, with its usual datasets. One cell's values scatter about the glass's. The load was chosen to bring six trial glasses near their measured densities when a learned potential cooled them. So fast a quench leaves more disorder than a real glass has, and the composition may really crystallise or unmix. The DFT code calculated the cells in r²SCAN+rVV10 at Γ, without spin. A cell counts as relaxed if no force is over 0.15 eV/Å. A learned potential proposes how the ions follow a strain or a field, and directions in which it slides are pinned. That can leave one cell's modulus a fifth too high. The moduli are Voigt's averages, an upper bound. Neighbours are counted within 0.4 Å of the sum of their covalent radii but not across four-membered rings, and their means are over the atoms. The mean bond length averages each kind of bond's median. The formation energy is from the elements' crystals, in the same build and at the same cutoff but on their own k-meshes, with no correction. The electrons' responses are plain r²SCAN's. ε∞ and the Born charges are by perturbation theory, on a shifted 2×2×2 mesh. The spectrum is the DFT code's, of independent electrons on a 2×2×2 mesh, with the empty bands raised by HSE06's shift. Tauc's line is fitted where α is 100,000 to 400,000 per cm. The index is at 1550 nm, from that spectrum alone. The index leaves out the defects' absorption, below the Tauc gap or under 0.25 eV in r²SCAN. From that cut up to the foot of the range of Tauc's fit, or to 0.2 eV above the cut if that is higher, ε₂ is capped by a curve of Tauc's form, (1 − cut/E)², which is scaled to meet the spectrum there, so that ε₂ falls to zero with no step. That shape is a choice. The cut, and the share of ε₂ that the cap keeps, are the whole glass's. A nearly gapless cell's index can be a fifth from the others'. In plain r²SCAN this cell's gap is 0.76 eV at Γ, but 0.60 eV on the spectrum's mesh, so a gap at Γ overstates its band gap.", "check_against_measurements": "None of these values has been checked against measurements.", "atoms_in_the_cell": {"Sb": 16, "Se": 15, "Te": 69}, "density_g_per_cm3": 5.496, "youngs_modulus_gpa": null, "mean_coordination": 2.34, "mean_bond_length_angstrom": 2.78, "formation_energy_ev_per_atom": 0.045, "static_dielectric_constant": 30.227, "refractive_index": 4.151, "tauc_gap_ev": 0.835, "bulk_modulus_gpa": null, "shear_modulus_gpa": null, "electronic_dielectric_constant": 15.3, "hse06_gap_between_levels_at_gamma_ev": 1.096, "failures": [], "structure_relaxed_by_dft": {"cubic_cell_side_angstrom": 15.335, "positions_angstrom": {"Sb": [[8.45, 4.304, 9.851], [10.243, 7.261, 1.515], [8.597, 0.416, 8.613], [8.271, 13.084, 5.283], [6.766, 2.323, 1.926], [10.473, 13.158, 14.933], [4.749, 5.928, 3.505], [9.227, 1.153, 12.303], [2.949, 12.0, 15.007], [2.713, 13.321, 5.602], [6.596, 12.655, 1.665], [8.141, 9.283, 7.108], [14.029, 13.767, 8.589], [13.222, 1.743, 5.148], [13.8, 3.426, 12.871], [11.959, 9.892, 7.882]], "Se": [[10.411, 2.773, 10.575], [10.695, 13.1, 2.144], [0.081, 13.45, 5.483], [14.785, 1.951, 15.215], [12.357, 11.573, 9.788], [11.528, 2.417, 3.107], [10.031, 8.532, 5.436], [5.741, 2.443, 14.806], [8.422, 11.859, 7.559], [11.915, 13.987, 7.05], [8.155, 0.165, 1.89], [7.173, 8.19, 12.541], [14.31, 8.81, 7.56], [6.934, 2.371, 8.99], [5.179, 10.797, 0.558]], "Te": [[13.022, 0.169, 10.602], [12.61, 8.951, 0.877], [13.063, 7.166, 10.794], [7.841, 14.312, 14.523], [0.732, 4.405, 9.325], [4.378, 1.344, 3.106], [9.262, 6.751, 12.97], [0.314, 3.158, 2.026], [11.997, 11.818, 5.743], [13.883, 4.433, 5.7], [10.646, 14.174, 11.345], [0.557, 6.734, 2.363], [1.331, 4.052, 5.174], [13.611, 7.859, 3.689], [6.506, 14.041, 10.259], [4.565, 3.503, 4.97], [0.527, 10.251, 9.014], [14.221, 13.329, 14.062], [1.451, 1.661, 13.402], [13.263, 4.461, 9.974], [5.75, 12.119, 4.44], [12.228, 5.207, 14.453], [9.445, 1.462, 4.45], [2.651, 10.632, 6.663], [7.434, 5.659, 2.259], [9.525, 3.492, 0.246], [11.125, 1.482, 14.358], [14.504, 12.556, 1.459], [6.05, 9.101, 5.287], [3.905, 4.028, 9.316], [9.186, 10.627, 14.792], [11.612, 9.914, 13.662], [1.372, 9.853, 0.761], [3.939, 6.56, 7.918], [6.283, 6.448, 6.392], [7.706, 12.447, 12.228], [3.271, 14.406, 8.137], [10.349, 7.49, 10.48], [15.134, 10.997, 4.568], [1.234, 14.189, 13.014], [4.61, 6.942, 14.783], [12.835, 14.604, 2.429], [2.215, 1.449, 7.134], [7.035, 0.086, 6.265], [9.548, 9.517, 3.105], [6.386, 8.057, 1.282], [3.301, 1.429, 10.956], [0.155, 0.863, 3.562], [1.012, 9.051, 13.065], [9.713, 4.898, 7.35], [4.65, 11.061, 8.523], [5.832, 7.27, 10.536], [14.289, 10.45, 11.395], [14.322, 7.06, 14.803], [3.098, 11.968, 10.654], [4.724, 5.046, 11.854], [10.548, 2.322, 6.951], [7.548, 4.034, 13.691], [11.851, 5.677, 3.337], [0.85, 5.048, 13.259], [2.15, 13.793, 1.714], [2.243, 10.167, 3.433], [3.184, 5.181, 1.114], [4.688, 14.606, 0.851], [5.541, 0.522, 12.234], [1.057, 6.635, 10.956], [1.86, 6.809, 4.862], [3.576, 9.943, 12.47], [14.896, 1.253, 8.029]]}}, "notes_on_the_results": {"why_null": "Values of youngs_modulus_gpa, bulk_modulus_gpa and shear_modulus_gpa that aren't known to be sound are left out."}, "run_times": ["melt and quench on a learned NEP in LAMMPS, and an anneal on PET-MAD-S 1.6, of which only 4 hot melts are used here, 6 runs (100 atoms): 621 to 1,002 s each on 4 vCPUs (AMD EPYC, Intel Xeon).", "r²SCAN+rVV10 dynamics in the DFT code, for one of a quench's four stages, 16 runs (100 atoms): 177 to 266 s each on one H100.", "r²SCAN+rVV10 relaxation, 4 runs (100 atoms): 152 to 673 s each on 8 vCPUs (AMD EPYC, Intel Xeon).", "r²SCAN optical spectrum and HSE06 levels in the DFT code, 4 runs (100 atoms): 152 to 396 s each on 16 vCPUs (AMD EPYC, Intel Xeon).", "r²SCAN+rVV10 elastic constants in the DFT code, with the ions' moves proposed by the learned potential PET-MAD-S 1.6, 4 runs (100 atoms): 272 to 382 s each on 16 vCPUs (AMD EPYC, Intel Xeon).", "r²SCAN response to a field in the DFT code, 3 runs (100 atoms): 36 to 44 s each on one H100.", "r²SCAN+rVV10 force constants in the DFT code, along moves proposed by the learned potential PET-MAD-S 1.6, 3 runs (100 atoms): 195 to 240 s each on 16 vCPUs (AMD EPYC, Intel Xeon)."]}